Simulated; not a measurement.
{"formula": "EuCmV2O8", "space_group": "I-4m2", "property": "magnetic ordering temperature, exchange couplings and magnons", "method": {"name": "r²SCAN+U (U = 5.4 eV on Eu) linear response, with a classical Monte Carlo", "program": "The DFT code and UppASD 6.0.2", "known_error": "Our tests had too few crystals with such spins to give its error."}, "notes": ["These values belong to the calculated collinear order, which may well not be the real one, and another order would have others.", "The spins are turned slightly, with all the electrons free to relax, and the energy is mapped on E = −Σ J e·e over pairs of unit vectors, so a positive J favours parallel spins.", "The response is on a k-mesh of 60 points, with 252 empty bands and a smearing of 0.05 eV.", "The Curie–Weiss temperature is much rougher than an ordering temperature, and can have the wrong sign where couplings compete.", "The model leaves out the spins' dipolar energy, which matters where they order at a few kelvin.", "With a U the couplings and magnons may still be too strong. Classical spins order too low, which can hide that in the temperature.", "The remaining notes are on the crystal's structure and ground state.", "Nearly all the compounds of Cm from which the hull is built are copies of like elements' compounds, so a missing competing phase is likelier than usual.", "r²SCAN puts Eu's filled 4f levels too high, which narrows the gap of a compound of divalent Eu or closes it, and its volume can be 5% too small. It also binds trivalent Eu too weakly, by about 0.6 eV for each Eu atom beyond its usual error, in our test against measurement.", "Beside the open 4f shell of trivalent Ce, Eu or Yb, the gap in r²SCAN usually opens at the 4f levels, and was 4 to 8 times too narrow in our tests on five oxides.", "r²SCAN can choose the wrong magnetic order, or give one to a crystal that really has none."], "caution": "Some of these results are doubtful; see the notes after them.", "values": {"neel_temperature_K": null}, "structure": {"cell": {"a": 7.276, "c": 6.392}, "sites": [["Eu", "2a", 0, 0, 0], ["Cm", "2c", 0, 0.5, 0.25], ["V", "2b", 0, 0, 0.5], ["V", "2d", 0, 0.5, 0.75], ["O", "8i", 0.1812, 0, 0.6702], ["O", "8i", 0.3183, 0, 0.0804]], "relaxed_in": "r²SCAN", "starting_structure": "a guess, made by putting other elements into another crystal's structure, with its cell estimated from like compounds, by learned potentials and a fit to DFT's volumes"}, "ground_state": {"method": "r²SCAN", "program": "dft", "energy_above_hull_meV_per_atom": 4, "magnetic_order": "antiferromagnetic"}, "notes_on_the_results": {"notes": ["None of the figures below is given as a value, since its Eu has the moment of the trivalent ion, whose real orbital moment cancels its spin, so that the real crystal may lack the model's spins on Eu.", "Because of the f moments of Cm, none of the figures below is given as a value.", "In this calculation it is an insulator. Its spins are Eu 6.00 and Cm 7.00 μB, with what they induce around them. Spin–orbit coupling is left out, and the functional describes the f moments of Cm badly, so what follows may be far from the truth.", "The chief couplings in meV, each with the first atom's number of such neighbours and how their spins lie: Eu–Cm −0.54 (2 at 3.97 Å, parallel), −0.39 (2 at 3.97 Å, opposed); Eu–Eu +0.01 (8 at 6.06 Å, half opposed); Cm–Cm +0.01 (8 at 6.06 Å, half opposed), −0.07 (2 at 6.39 Å, parallel), −0.07 (4 at 7.28 Å, opposed).", "All of one atom's couplings add up to: Eu −0.32, Cm −0.13 meV. In such a sum each counts as positive where it favours this order. The model fades them out between 7 and 14 Å, and each sum is of the faded ones, though the chief couplings are given whole. Pairs that the crystal's symmetry relates have different couplings in this order, which no Heisenberg model on a rigid lattice would give. One cause may be that the order strains the cell, so that the pairs' lengths differ from those listed by up to 0.02 Å. The couplings are therefore averaged, and then add up to: Eu −0.02, Cm +0.16 meV. In the model, parallel spins lie 1.0 meV per spin above this order, with the structure held.", "Cooled in UppASD, the model ends in another collinear order, 0.83 meV per spin below this order. That gain is 96.1% of the cooled state's energy. In that state the Eu–Cm pairs at 3.97 Å that are parallel in this order have a mean cosine of −1.00, and the Cm–Cm pairs at 7.28 Å that are opposed in this order have a mean cosine of +1.00. That is for the averaged couplings. With those that were calculated, a small turn lowers this order's energy markedly, so a canted state or another order may lie lower.", "In a classical Monte Carlo (UppASD) the cooled state orders at 3.9 K, against 6.7 K in mean field. That state isn't the collinear order that was calculated. Couplings from small turns may not hold so far from the calculated order, so they suggest only that turning some spins would lower it. The Curie–Weiss temperature is −7.7 K for these classical spins.", "In our tests this response put near neighbours' couplings up to about 4 meV too far in favour of the order that it started from. With couplings as weak as these, that can decide whether the order is stable, and raise its temperature and its magnons' energies and speeds.", "With the same couplings, quantum spins that all had one S would have mean-field and Curie–Weiss temperatures (S + 1)/S times as large as these classical ones. But the model's moments differ in size, and if the real spins do too, no such factor holds.", "The remaining notes are on the crystal's structure and ground state.", "Its Eu has a moment of about 6 μB, which marks it as trivalent, or nearly so. The real trivalent ion has no moment in its ground state, since its orbital moment, which is left out here, cancels its spin. r²SCAN also puts its one empty majority-spin 4f level at or just above the Fermi level, which closes any real gap or makes it far too narrow.", "In its magnetic order, a distortion strains the crystal by up to 0.3% and shifts atoms by up to 0.03 Å, which is averaged out in the structure that is given.", "A further run with spin–orbit coupling ended with markedly other moments than the ground state's, which may or may not be the coupling's doing."]}, "run_times": {"this_property": ["r²SCAN+U single point (24 atoms, 48 k-points, spin-polarised, light settings): 91 s on 16 vCPUs (Intel Xeon).", "r²SCAN+U single point with exchange couplings (24 atoms, 60 k-points, spin-polarised): 15 min on 16 vCPUs (Intel Xeon).", "UppASD, classical Heisenberg Monte Carlo temperature scan with the model's ground state (4 spins and 268 couplings per cell, supercells of some thousands of spins): 25 s on 16 vCPUs (AMD EPYC).", "Together these used 4.5 vCPU-hours."]}}